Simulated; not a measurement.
{"formula": "ScTi2Pd3", "space_group": "Cmmm", "property": "magnetic ordering temperature, exchange couplings and magnons", "method": {"name": "r²SCAN linear response, with a classical Monte Carlo", "program": "The DFT code and UppASD 6.0.2"}, "notes": ["The spins are turned slightly, with all the electrons free to relax, and the energy is mapped on E = −Σ J e·e over pairs of unit vectors, so a positive J favours parallel spins.", "The Curie–Weiss temperature is much rougher than an ordering temperature, and can have the wrong sign where couplings compete.", "A coupling's neighbours are the number of such pairs that an atom of its first site has, on average.", "An element's sites are numbered as they come in the structure.", "The remaining notes are on the crystal's structure and ground state.", "r²SCAN can give a metal moments that are too large, or that the real one lacks, and can choose the wrong order."], "values": {"curie_temperature_K": 104, "mean_field_temperature_K": 286, "curie_weiss_temperature_K": 116, "model_keeps_the_order": true, "magnon_bandwidth_meV": 351, "mean_spins_with_what_they_induce_μB": {"Ti1": 1.35, "Ti3": 0.88}, "chief_couplings": [{"pair": "Ti3–Ti3", "distance_Å": 2.96, "neighbours": 2, "spins": "parallel", "J_meV": 34.6}, {"pair": "Ti3–Ti3", "distance_Å": 4.38, "neighbours": 2, "spins": "parallel", "J_meV": 0.8}, {"pair": "Ti3–Ti3", "distance_Å": 6.86, "neighbours": 2, "spins": "parallel", "J_meV": 1.6}, {"pair": "Ti3–Ti3", "distance_Å": 6.86, "neighbours": 2, "spins": "parallel", "J_meV": 0.4}, {"pair": "Ti1–Ti1", "distance_Å": 4.38, "neighbours": 2, "spins": "parallel", "J_meV": 1.4}, {"pair": "Ti1–Ti1", "distance_Å": 6.86, "neighbours": 2, "spins": "parallel", "J_meV": 5.6}, {"pair": "Ti1–Ti3", "distance_Å": 4.67, "neighbours": 8, "spins": "opposed", "J_meV": -1.4}]}, "structure": {"cell": {"a": 4.38, "b": 13.194, "c": 6.86}, "sites": [["Sc", "4i", 0, 0.3406, 0], ["Ti", "2a", 0, 0, 0], ["Ti", "2d", 0, 0, 0.5], ["Ti", "4j", 0, 0.3257, 0.5], ["Pd", "4l", 0, 0.5, 0.2845], ["Pd", "8n", 0, 0.1592, 0.2609]], "relaxed_in": "r²SCAN", "starting_structure": "a calculated one from the Alexandria database"}, "ground_state": {"method": "r²SCAN", "program": "dft", "energy_above_hull_meV_per_atom": 71, "magnetic_order": "ferrimagnetic"}, "notes_on_the_results": {"notes": ["In this calculation it is a metal. The moment on Sc (0.12 μB) counts as induced, and not as a spin. Induced moments are by Hirshfeld's partitioning.", "All of one atom's couplings add up to: Ti1 +24.2, Ti3 +79.3 meV. In such a sum each counts as positive where it favours this order. The model fades them out between 12 and 24 Å, and each sum is of the faded ones, though the chief couplings are given whole. In the model, parallel spins lie 8.8 meV per spin above this order, with the structure held.", "In the model this order is stable against every small turn, so no spiral, canting or other order lies lower.", "Pairs with the small moments of Ti3 carry 90% of the couplings. Such moments change their size as they turn, which the model leaves out, so the temperatures are rough. In a ferrimagnet the Curie–Weiss temperature describes only the susceptibility far above the transition, and says little about the transition itself.", "The magnons are from linear spin-wave theory without anisotropy, and the long waves' energy doesn't go as the square of their wavevector, so no stiffness is given for them. The higher magnons would be broadened by the electrons' spin flips.", "The response is on a k-mesh of 560 points, with a smearing of 0.1 eV.", "A metal's distant couplings converge slowly. In our test on 142 metals of up to 16 atoms, by the force theorem, a k-mesh 1.5 times as fine, with the couplings faded out by 36 Å, changed the mean-field temperature by a median 1%. It changed those stiffnesses and magnon speeds that we would give as values by a median 3%, and one in ten by over 14%, and it reversed the order's stability against small turns in 9 of the metals."]}, "run_times": {"this_property": ["r²SCAN single point (12 atoms, 72 k-points, spin-polarised, light settings): 12 s on 4 vCPUs (AMD EPYC).", "r²SCAN single point with exchange couplings (12 atoms, 560 k-points, spin-polarised): 12 min on 16 vCPUs (Intel Xeon).", "UppASD, classical Heisenberg Monte Carlo temperature scan with the model's ground state and spin waves (3 spins and 1,277 couplings per cell, supercells of some thousands of spins): 7.1 min on 2 vCPUs (AMD EPYC).", "Together these used 3.3 vCPU-hours."]}}